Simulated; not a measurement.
{"material": "I4₁md NbAs(001) on P6/mmm ScB₂(10-11)", "family": "joints between two conductors", "design": {"substrate": "ScB2", "film": "NbAs", "fit": 1}, "method": "One abrupt interface between two stoichiometric slabs in vacuum, at 0 K, with the film strained to the substrate. Indices are on the axes of each space group's standard setting. Each crystal was relaxed beforehand in r²SCAN+rVV10 in VASP. The learned potential PET-MAD ranked its faces and endings, and with D3 chose the arrangement, and but for magnetic metals and some other magnets set the film's thinning and inner displacements and each slab's far face, which DFT holds as they are. On earlier builds of our DFT code (PAW, 480 eV, dipole correction), r²SCAN+rVV10 first relaxed up to 6 Å on each side of the interface, and the same atoms of each slab alone, for up to three pairs of endings. The reported pair is the one that then had the highest work of separation less the cost of its two cuts, which is the potential's less what the bare slabs gain in DFT. The (001) of NbAs is cut with its metal outermost. Wherever its bare slab's outer plane isn't yet wholly of As, the method starts that slab again with its outer bilayer slid and turned over, so that each Nb lies over an atom of As in the next bilayer, and each As over one of Nb. The film is then joined to the substrate again. PET-MAD, with D3, tries 48 placings of the two relaxed slabs as rigid bodies, and r²SCAN+rVV10 relaxes the best. That cell ends 0.18 J/m² above the first, so the first is reported. In the reported joined cell, NbAs's outer plane is still wholly of Nb. The other bare slab is the search's own, and may not be its lowest.", "check_against_measurements": {"summary": "The works were compared with published values for 30 pairs. The 6 pairs of solid elements, whose values rest on estimated surface energies, were 0.27 J/m² off (root mean square), but the 24 of a metal on a carbide, nitride or boride, mostly measured as liquid drops and then raised by 28% (the median by which the solid metals' calculated surface energies exceed their liquids' measured surface tensions), were 1.3 J/m² too high on average, and their differences hardly beat predicting none (1.15 against 1.26 J/m²). The work functions of 41 faces, nearly all of elements, were 0.31 eV off, and 0.11 eV too low on average. Works between other compounds, and the distance, are unchecked. About a fifth of the library was added after this comparison: most of its magnets, ordered alloys and semimetals, every crystal of over 24 atoms, and those with Pr, Nd or a noble gas.", "properties": {"work of separation": {"bar": "missed, with an error in a change of 1.18 J/m², against a bar of 0.45 and 1.44 for predicting no change", "least_change_taken_as_resolved": "1.45 J/m²"}, "contact potential": {"bar": "missed, with an error in a change of 0.41 eV, against a bar of 0.30 and 0.82 for predicting no change", "least_change_taken_as_resolved": "0.45 eV"}}}, "warnings": ["Nothing tests how far the two crystals would react in time, or whether this interface could be grown. Other faces, endings or oxygen contents can give very different values."], "caution": "Some of these results are doubtful; see the notes after them.", "substrate": {"formula": "ScB2", "space_group": "P6/mmm", "lattice_lengths_A": [3.143, 3.143, 3.53], "face": "(10-11)", "cells_in_the_ending": 1, "outer_planes_before_relaxing": "B, Sc at 0.4 Å, B at 0.7 Å, B at 2.2 Å", "on_the_relaxed_bare_face": "each element's outermost atom lies at a depth of 0.0 Å for B and 0.1 Å for Sc", "bare_work_function_eV": 3.85}, "film": {"formula": "NbAs", "space_group": "I4_1md", "lattice_lengths_A": [3.454, 3.454, 11.718], "face": "(001)", "cells_in_the_ending": 1, "outer_planes_before_relaxing": "Nb, As at 1.0 Å, Nb at 2.9 Å", "on_the_relaxed_bare_face": "each element's outermost atom lies at a depth of 0.0 Å for As and 1.0 Å for Nb", "note": "The lattice lengths are the unstrained crystal's, and the bare levels the strained film's.", "bare_work_function_eV": 4.44}, "fit": "6 cells of NbAs(001) on 5 of ScB₂(10-11), with [1-10] along [2-1-1-3], in 70.1 Å² and 138 atoms; the film is strained by +1.8% and −3.8% in the plane and +1.4% along its normal", "values": {"work_of_separation_J_per_m2": 1.75, "shortest_distance_across_A": 2.15, "contact_potential_eV": 0.59}, "standard_errors": {}, "definitions": {"work_of_separation_J_per_m2": "The energy to part the interface into two relaxed slabs, with the film still strained.", "shortest_distance_across_A": "The shortest distance between an atom of the substrate and one of the film.", "contact_potential_eV": "The film's work function less the substrate's, on the bare faces that join."}, "search": ["the learned potential PET-MAD, with D3's dispersion, relaxed 32 placings, and has a work of separation of 4.11 J/m² for this one, against its own bare slabs", "ScB₂ ends, before relaxing and in one cell of its face, in B, Sc at 0.4 Å, B at 0.7 Å, B at 2.2 Å", "NbAs ends, before relaxing and in one cell of its face, in Nb, As at 1.0 Å, Nb at 2.9 Å"], "other_endings": [], "bonding": "shortest distance across 2.15 Å (Nb–B, the film's atom first); contacts within 1.17 times their covalent radii and 0.7 Å of both atoms' shortest: Nb–B 14.3 per nm² at 2.15–2.75 Å, Nb–Sc 10.0 per nm² at 2.63–3.03 Å, As–Sc 2.9 per nm² at 3.18–3.24 Å", "structure": {"cell_A": [[1.572, 4.457, 0.0], [-14.145, 4.457, 0.0], [0.0, 0.0, 36.0]], "symbols": "B Sc B B Sc B B Sc B B Sc B B Sc B B Sc B B Sc B B Sc B B Sc B B Sc B B Sc B B Sc B B Sc B B Sc B B Sc B B Sc B B Sc B B Sc B B Sc B B Sc B B Sc B B Sc B B Sc B B Sc B B Sc B B Sc B B Sc B B Sc B B Sc B B Sc B As Nb As Nb As Nb As Nb As Nb As Nb As Nb As Nb As Nb As Nb As Nb As Nb As Nb As Nb As Nb As Nb As Nb As Nb As Nb As Nb As Nb As Nb As Nb As Nb", "substrate_atoms": 90, "positions_from_the_learned_potential_A": [[-11.0, 6.99, 6.53], [-9.43, 5.09, 6.62], [-9.43, 7.56, 6.99], [-11.0, 4.27, 8.46], [-11.0, 6.76, 8.88], [-9.43, 4.8, 9.17], [-9.43, 5.89, 10.62], [-11.0, 3.94, 10.98], [-11.0, 6.43, 11.33], [-11.0, 7.54, 12.77], [-9.43, 5.58, 13.15], [-11.0, 3.63, 13.5], [-11.0, 4.71, 14.95], [-11.01, 7.2, 15.26], [-9.44, 5.24, 15.68], [-9.43, 6.37, 17.17], [-11.05, 4.42, 17.53], [-11.04, 6.96, 17.56], [-7.86, 6.99, 6.53], [-6.29, 5.09, 6.62], [-7.85, 3.1, 6.99], [-7.86, 4.27, 8.46], [-7.86, 6.76, 8.88], [-6.29, 4.8, 9.17], [-6.29, 5.89, 10.62], [-7.86, 3.94, 10.98], [-7.86, 6.43, 11.33], [-9.43, 3.08, 12.77], [-6.29, 5.59, 13.13], [-7.86, 3.63, 13.49], [-7.86, 4.72, 14.94], [-7.86, 7.21, 15.32], [-6.27, 5.27, 15.63], [-6.24, 6.35, 17.12], [-7.82, 4.42, 17.42], [-7.78, 6.95, 17.84], [-6.28, 2.53, 6.53], [-3.14, 5.09, 6.62], [-4.71, 3.1, 6.99], [-4.71, 4.27, 8.46], [-6.29, 2.3, 8.88], [-3.14, 4.8, 9.17], [-3.14, 5.89, 10.62], [-4.72, 3.94, 10.98], [-4.71, 6.43, 11.33], [-6.29, 3.08, 12.77], [-3.15, 5.59, 13.1], [-4.72, 3.64, 13.47], [-4.71, 4.75, 14.89], [-6.28, 2.78, 15.27], [-3.14, 5.3, 15.56], [-4.68, 1.98, 17.03], [-4.61, 4.47, 17.38], [-6.22, 2.4, 17.72], [0.0, 2.53, 6.53], [-12.57, 5.09, 6.62], [-12.57, 7.56, 6.99], [-12.57, 8.73, 8.46], [0.0, 2.3, 8.88], [-12.57, 4.8, 9.17], [-12.57, 5.89, 10.62], [-12.57, 8.4, 10.98], [0.0, 1.98, 11.33], [-0.0, 3.08, 12.77], [-12.57, 5.58, 13.14], [-12.58, 8.08, 13.47], [-0.01, 0.26, 14.9], [-0.01, 2.76, 15.26], [-12.59, 5.23, 15.66], [-12.65, 6.33, 17.19], [1.49, 4.35, 17.35], [-0.11, 2.46, 17.73], [-3.14, 2.53, 6.53], [-1.57, 0.63, 6.62], [-1.57, 3.1, 6.99], [-1.57, 4.27, 8.46], [-3.14, 2.3, 8.88], [-0.0, 4.8, 9.17], [-1.57, 1.43, 10.62], [-1.57, 3.94, 10.98], [-3.14, 1.98, 11.33], [-3.14, 3.08, 12.77], [-1.56, 1.13, 13.1], [-1.57, 3.64, 13.45], [-1.57, 4.75, 14.84], [-3.14, 2.8, 15.22], [-1.57, 0.82, 15.55], [-1.6, 1.98, 17.05], [-1.56, 4.55, 17.24], [-3.11, 2.56, 17.63], [-0.63, 2.45, 29.47], [0.16, 4.68, 28.5], [0.15, 0.97, 26.52], [-2.2, 1.71, 25.53], [0.13, 4.66, 23.55], [-0.65, 2.43, 22.5], [1.06, 3.29, 20.64], [-1.4, 3.62, 19.7], [-5.35, 3.94, 29.47], [-4.56, 6.17, 28.5], [-4.56, 2.45, 26.52], [-6.92, 3.2, 25.53], [-4.55, 6.17, 23.54], [-5.34, 3.95, 22.53], [-3.83, 4.56, 20.49], [-6.21, 5.69, 19.53], [-2.2, 5.43, 29.47], [-2.99, 3.2, 28.5], [-1.42, 3.94, 26.52], [-3.77, 4.68, 25.53], [-3.02, 3.14, 23.54], [-2.24, 5.36, 22.53], [-2.26, 1.46, 20.59], [-4.59, 2.29, 19.48], [-10.06, 5.43, 29.47], [-9.27, 7.66, 28.5], [-9.28, 3.94, 26.52], [-11.63, 4.68, 25.53], [-9.27, 7.65, 23.58], [-10.07, 5.42, 22.63], [-8.5, 6.18, 20.73], [-10.76, 6.92, 19.69], [-6.92, 6.91, 29.47], [-7.7, 4.68, 28.5], [-6.13, 5.42, 26.52], [-8.49, 6.17, 25.53], [-7.67, 4.71, 23.57], [-6.89, 6.96, 22.57], [-6.86, 3.34, 20.56], [-9.3, 3.94, 19.89], [-11.63, 8.4, 29.47], [-12.42, 6.17, 28.5], [-10.85, 6.91, 26.52], [0.94, 3.2, 25.53], [-12.43, 6.19, 23.57], [-11.62, 8.43, 22.61], [-11.65, 4.72, 20.64], [0.22, 1.11, 19.73]], "relaxed_positions_A": [[-11.0, 6.99, 6.53], [-9.43, 5.09, 6.62], [-9.43, 7.56, 6.99], [-11.0, 4.27, 8.46], [-11.0, 6.76, 8.88], [-9.43, 4.8, 9.17], [-9.43, 5.89, 10.62], [-11.0, 3.94, 10.98], [-11.0, 6.43, 11.33], [-11.0, 7.54, 12.77], [-9.43, 5.59, 13.16], [-11.0, 3.63, 13.5], [-11.0, 4.72, 14.96], [-11.0, 7.23, 15.26], [-9.44, 5.27, 15.69], [-9.43, 6.4, 17.15], [-11.06, 4.45, 17.54], [-11.04, 6.97, 17.56], [-7.86, 6.99, 6.53], [-6.29, 5.09, 6.62], [-7.85, 3.1, 6.99], [-7.86, 4.27, 8.46], [-7.86, 6.76, 8.88], [-6.29, 4.8, 9.17], [-6.29, 5.89, 10.62], [-7.86, 3.94, 10.98], [-7.86, 6.43, 11.33], [-9.43, 3.08, 12.77], [-6.29, 5.59, 13.15], [-7.86, 3.63, 13.5], [-7.86, 4.73, 14.95], [-7.86, 7.22, 15.34], [-6.27, 5.28, 15.65], [-6.25, 6.36, 17.17], [-7.82, 4.42, 17.43], [-7.81, 6.97, 17.85], [-6.28, 2.53, 6.53], [-3.14, 5.09, 6.62], [-4.71, 3.1, 6.99], [-4.71, 4.27, 8.46], [-6.29, 2.3, 8.88], [-3.14, 4.8, 9.17], [-3.14, 5.89, 10.62], [-4.72, 3.94, 10.98], [-4.71, 6.43, 11.33], [-6.29, 3.08, 12.77], [-3.15, 5.6, 13.12], [-4.72, 3.64, 13.48], [-4.71, 4.75, 14.91], [-6.28, 2.8, 15.29], [-3.13, 5.31, 15.59], [-4.67, 1.99, 17.05], [-4.6, 4.49, 17.4], [-6.21, 2.41, 17.76], [0.0, 2.53, 6.53], [-12.57, 5.09, 6.62], [-12.57, 7.56, 6.99], [-12.57, 8.73, 8.46], [0.0, 2.3, 8.88], [-12.57, 4.8, 9.17], [-12.57, 5.89, 10.62], [-12.57, 8.4, 10.98], [0.0, 1.98, 11.33], [0.0, 3.08, 12.77], [-12.57, 5.59, 13.15], [-12.57, 8.08, 13.48], [-0.0, 0.27, 14.91], [-0.01, 2.78, 15.27], [-12.59, 5.24, 15.68], [-12.65, 6.36, 17.17], [1.5, 4.35, 17.37], [-0.12, 2.46, 17.75], [-3.14, 2.53, 6.53], [-1.57, 0.63, 6.62], [-1.57, 3.1, 6.99], [-1.57, 4.27, 8.46], [-3.14, 2.3, 8.88], [-0.0, 4.8, 9.17], [-1.57, 1.43, 10.62], [-1.57, 3.94, 10.98], [-3.14, 1.98, 11.33], [-3.14, 3.08, 12.77], [-1.56, 1.14, 13.12], [-1.57, 3.64, 13.46], [-1.57, 4.76, 14.86], [-3.14, 2.8, 15.23], [-1.57, 0.84, 15.58], [-1.59, 1.97, 17.0], [-1.56, 4.55, 17.27], [-3.1, 2.55, 17.63], [-0.59, 2.45, 29.55], [0.2, 4.68, 28.58], [0.2, 0.96, 26.6], [-2.16, 1.71, 25.61], [0.17, 4.66, 23.62], [-0.6, 2.42, 22.56], [1.1, 3.28, 20.65], [-1.38, 3.66, 19.74], [-5.31, 3.94, 29.55], [-4.52, 6.17, 28.58], [-4.52, 2.45, 26.6], [-6.88, 3.19, 25.61], [-4.51, 6.16, 23.61], [-5.31, 3.94, 22.59], [-3.8, 4.59, 20.54], [-6.18, 5.63, 19.62], [-2.16, 5.42, 29.55], [-2.94, 3.2, 28.58], [-1.38, 3.93, 26.6], [-3.73, 4.68, 25.61], [-2.96, 3.15, 23.59], [-2.2, 5.37, 22.57], [-2.21, 1.48, 20.61], [-4.57, 2.32, 19.52], [-10.02, 5.42, 29.55], [-9.23, 7.65, 28.58], [-9.23, 3.93, 26.6], [-11.59, 4.68, 25.61], [-9.23, 7.65, 23.65], [-10.03, 5.41, 22.69], [-8.44, 6.17, 20.78], [-10.69, 6.89, 19.68], [-6.88, 6.91, 29.55], [-7.66, 4.68, 28.58], [-6.09, 5.42, 26.6], [-8.45, 6.16, 25.61], [-7.63, 4.71, 23.64], [-6.84, 6.96, 22.66], [-6.85, 3.31, 20.63], [-9.25, 3.96, 19.93], [-11.59, 8.39, 29.55], [-12.37, 6.17, 28.58], [-10.81, 6.91, 26.6], [0.98, 3.19, 25.61], [-12.39, 6.18, 23.63], [-11.58, 8.41, 22.65], [-11.59, 4.7, 20.66], [0.27, 1.09, 19.75]], "largest_force_eV_per_A": 0.039}, "notes_on_the_results": {"warnings": ["Alone, the slab of NbAs has rearranged, moving an atom of Nb by 2.1 Å. Its bare levels are that slab's, and the work is measured against it.", "The new slab is one more start, and not a search of the face's reconstructions, and the second joined cell is one more placing. A lower joined cell would have a higher work, and could have another line-up and dipole. The comparison with measurements had each search's own bare slabs and joined cell, so it doesn't test a work that is found this way."]}, "run_times": ["structure search with the learned potential PET-MAD and D3 (138 atoms): 147 s on 16 vCPUs (AMD EPYC).", "r²SCAN+rVV10 relaxation of a slab in our DFT code, 3 runs (48 to 138 atoms): 185 to 461 s each on 16 vCPUs (Intel Xeon).", "r²SCAN+rVV10 single point of a slab in our DFT code, 3 runs (48 to 138 atoms): 59 to 174 s each on 16 vCPUs (Intel Xeon).", "r²SCAN+rVV10 single point of a slab in our DFT code, 2 runs (138 atoms): 98 to 151 s each on 16 vCPUs (AMD EPYC, Intel Xeon).", "r²SCAN+rVV10 single point of a slab in our DFT code, 3 runs (48 to 90 atoms): 45 to 77 s each on 8 vCPUs (AMD EPYC, Intel Xeon).", "r²SCAN+rVV10 relaxation of a slab in our DFT code (48 atoms): 55 s on 8 vCPUs (AMD EPYC).", "search of a film's placings with the learned potential PET-MAD and D3 (138 atoms): 45 s on 16 vCPUs (Intel Xeon).", "r²SCAN+rVV10 relaxation of a slab in our DFT code (138 atoms): 551 s on 16 vCPUs (Intel Xeon)."]}